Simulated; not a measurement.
{"title": "Diffusion of B through IrO₂, as an interstitial", "series": ["B in conducting borides, oxides and phosphides, between the sites", "Light impurities in IrO₂, between the sites"], "method": "Plane-wave PAW DFT in VASP 6.6.1, in a neutral periodic cell of the ideal crystal, of fixed size, with no spin–orbit coupling. The supercells have no spin, though PBEsol tested the guest's main structures for a moment. The learned potentials PET-MAD-S 1.6 and PET-OMat-S 1.0 proposed structures and shaped the optimiser's steps, and give none of the values. r²SCAN relaxed them with quicker settings: a coarse 2×2×2 k-mesh, a smearing of 0.2 eV, a cutoff of 400 eV, and softer PAW datasets, some with fewer semicore shells. Those also gave the guest's force constants, by central differences with the host held still. Its final energies are single points at 500 eV, with the recommended or harder datasets, on a 5×5×5 mesh in the coarse mesh's density (Harris's energy), extrapolated from a smearing of 0.1 eV to none. For those each structure was given any symmetry that it had within 0.1 Å, and stretched to those datasets' lattice, which was relaxed at 800 eV. r²SCAN+rVV10, PBEsol and RPBE gave single points at those structures on the coarse mesh, stretched to each one's own lattice (for r²SCAN+rVV10 only to first order, by the pressure), and take r²SCAN's correction for the mesh and its force constants. Each relaxed its own gases and elements.", "search": "Between them the potentials found 25 forms and tried 100 paths. r²SCAN's runs on those that could matter numbered 31 for single points, 1 for relaxations and 5 for searches for saddles. Each new saddle that converged was followed down to its ends. Twenty random cases were searched again, harder and from another seed but with the same potentials. They gave no path that was over 0.02 eV (1%) lower. The guest may push out a host atom that stays near, but the crystal has no other defect. In a real film, grain boundaries are often much faster than the lattice.", "definitions": "A migration barrier is the highest saddle of the lowest path found on which the guest can travel without end in those directions, over its lowest form. Directions are on the conventional cell's three axes. The diffusivity is a lone interstitial's, from harmonic transition-state theory for each hop found, summed over the crystal's network of them. It counts only the guest's own vibrations, and leaves out the host's, tunnelling, recrossing, expansion, melting and changes of phase. The theory fails where a barrier is under a few kT, and an error of 0.1 eV is 0.75 decades at 400 °C. The activation energy and D₀ are those of the tangent to ln D against 1/kT. The permeability is the interstitials' steady flux times a film's thickness, with 1 bar of each named gas on one side and no guest on the other. It assumes a dilute solution, surfaces in equilibrium with the gases, and that no compound of the guest forms, so under a reactive gas it's only a coefficient, to be scaled down to the guest's real activity. A relaxation volume is the defect's swelling of the crystal at a fixed shape: the rise in the cell's pressure times its volume, over the bulk modulus for an even scaling of the perfect crystal. A free crystal's can differ much where the crystal is anisotropic or its atoms shift under pressure, and a small one even in sign. The strain energy is roughly what the even swelling would release, and hasn't been taken off.", "known_errors": "The main method was set against measurements of B, C, N or O in compounds: 1 of its activation energies was off by 8% (0.17 eV too high). That had too few cases for a verdict. Any other quantity here is unchecked. In tests, a still finer mesh moved barriers by up to 0.04 eV (3%) in eight cases, harder datasets at 600 eV by up to 0.01 eV (1%) in six, and a self-consistent density by as much in five. The fine mesh's own correction can be 0.2 eV (about 10%), so the path that the coarse one chose may not be quite the lowest. The cell's size wasn't tested. Relaxation volumes come from the coarse mesh, and were up to 12% off for five interstitials, and probably about 20% for copper's vacancy, though one doubtful test gave 50%. A hop that seemed to lie well under the highest had only one single point, which can miss its top.", "host": {"name": "IrO₂", "structure": "rutile", "space_group": "P4_2/mnm (136)", "r²SCAN lattice constants, Å": [4.505, 4.505, 3.177], "r²SCAN bulk modulus, under a uniform stretch with no relaxation, GPa": 307, "supercell": "144 sites, about 13 Å or more from their images", "formation energy, eV per atom": {"r²SCAN": -0.89, "r²SCAN+rVV10": -0.94, "PBEsol": -0.85, "RPBE": -0.58}, "r²SCAN mean Bader charges, e": {"Ir": 1.75, "O": -0.87}}, "traps": "In r²SCAN, the Ir vacancy binds this guest by 4.78 eV. In r²SCAN, the O vacancy binds this guest by 0.59 eV. That vacancy isn't a plain one: with the guest a host atom leaves its site. With vacancies in equilibrium, r²SCAN has at most about 10^-7 of the guests as interstitials at 400 °C. So a measured diffusivity would be that much lower, unless the guest moves faster with vacancies, which wasn't calculated. Such traps lower the effective diffusivity, but not the steady permeation by interstitials.", "values": {"migration barrier along [0 0 1], eV": {"static": {"r²SCAN": 1.55, "r²SCAN+rVV10": 1.56, "PBEsol": 1.47, "RPBE": 1.4}, "with zero-point energies": {"r²SCAN": 1.52, "r²SCAN+rVV10": 1.52, "PBEsol": 1.44, "RPBE": 1.37}}, "migration barrier in all three dimensions, eV": {"static": {"r²SCAN": 3.0, "r²SCAN+rVV10": 2.99, "PBEsol": 2.77, "RPBE": 2.6}, "with zero-point energies": {"r²SCAN": 2.97, "r²SCAN+rVV10": 2.96, "PBEsol": 2.74, "RPBE": 2.57}}, "agreement": "r²SCAN, r²SCAN+rVV10, PBEsol and RPBE put the lowest static barrier from 1.40 to 1.56 eV, a spread of 10% of r²SCAN's value.", "diffusivity in the fastest direction": {"direction, in r²SCAN at 400 °C": "along [0 0 1]", "log₁₀ D, with D in m²/s": {"100 °C": {"r²SCAN": -27.0, "r²SCAN+rVV10": -27.0, "PBEsol": -25.9, "RPBE": -24.9}, "400 °C": {"r²SCAN": -17.7, "r²SCAN+rVV10": -17.7, "PBEsol": -17.1, "RPBE": -16.5}, "800 °C": {"r²SCAN": -13.3, "r²SCAN+rVV10": -13.3, "PBEsol": -12.9, "RPBE": -12.6}}, "activation energy at 400 °C, eV": {"r²SCAN": 1.55, "r²SCAN+rVV10": 1.55, "PBEsol": 1.47, "RPBE": 1.4}, "log₁₀ D₀ at 400 °C, with D₀ in m²/s": {"r²SCAN": -6.0, "r²SCAN+rVV10": -6.0, "PBEsol": -6.0, "RPBE": -6.0}}, "diffusivity in the slowest direction": {"direction, in r²SCAN at 400 °C": "within the (0 0 1) plane", "log₁₀ D, with D in m²/s": {"100 °C": {"r²SCAN": -46.5, "r²SCAN+rVV10": -46.5, "PBEsol": -43.4, "RPBE": -41.1}, "400 °C": {"r²SCAN": -28.4, "r²SCAN+rVV10": -28.4, "PBEsol": -26.7, "RPBE": -25.5}, "800 °C": {"r²SCAN": -20.0, "r²SCAN+rVV10": -20.0, "PBEsol": -18.9, "RPBE": -18.2}}, "activation energy at 400 °C, eV": {"r²SCAN": 3.01, "r²SCAN+rVV10": 3.0, "PBEsol": 2.78, "RPBE": 2.6}, "log₁₀ D₀ at 400 °C, with D₀ in m²/s": {"r²SCAN": -5.9, "r²SCAN+rVV10": -5.9, "PBEsol": -5.9, "RPBE": -6.0}}, "log₁₀ of the permeability in the fastest direction, in atoms m⁻¹ s⁻¹": {"under B₂H₆ and H₂": {"100 °C": {"r²SCAN": 15.1, "r²SCAN+rVV10": 15.7, "PBEsol": 9.0, "RPBE": 11.0}, "400 °C": {"r²SCAN": 20.7, "r²SCAN+rVV10": 21.0, "PBEsol": 17.2, "RPBE": 18.4}, "800 °C": {"r²SCAN": 23.4, "r²SCAN+rVV10": 23.6, "PBEsol": 21.2, "RPBE": 21.9}}}}, "the lowest form, in r²SCAN": {"form": "The guest lies 1.82 Å from the nearest site, which is one of O.", "guest's nearest atoms' distances, Å": {"O": [1.5, 1.5, 1.5, 1.5]}, "guest's Bader charge, e": 2.39, "guest's Bader volume, Å³": 1.2, "quanta of the guest's vibrations, meV": [89, 101, 101], "relaxation volume, Å³": 8.3, "strain energy of the fixed cell, eV": 0.04, "atoms around the guest (x y z from it, Å)": "O 1.12 0.67 -0.73; O -1.12 -0.67 -0.73; O -0.67 1.12 0.73; O 0.67 -1.12 0.73; Ir -0.03 2.37 -0.84; Ir 0.03 -2.37 -0.84; Ir -2.37 -0.03 0.84; Ir 2.37 0.03 0.84; O 0.89 -1.48 -2.41; O -0.89 1.48 -2.41; O 1.48 0.89 2.41; O -1.48 -0.89 2.41; Ir 2.23 -0.05 -2.39; Ir -2.23 0.05 -2.39; Ir 0.05 2.23 2.39; Ir -0.05 -2.23 2.39; O -3.12 0.87 -0.79; O 3.12 -0.87 -0.79; O 0.87 3.12 0.79; O -0.87 -3.12 0.79"}, "the highest saddle for travel along [0 0 1], in r²SCAN": {"on a hop in which": "the guest moves 0.93 Å", "form": "The guest lies 1.63 Å from the nearest site, which is one of O.", "guest's nearest atoms' distances, Å": {"O": [1.4, 1.42, 1.81, 1.81]}, "guest's Bader charge, e": 2.23, "guest's Bader volume, Å³": 1.7, "quanta of the guest's vibrations across the path, meV": [86, 136], "relaxation volume, Å³": 9.0, "strain energy of the fixed cell, eV": 0.05, "atoms around the guest (x y z from it, Å)": "O 1.39 0.22 0.00; O -0.90 -1.10 0.00; O -0.56 0.80 -1.52; O -0.56 0.80 1.52; Ir 0.19 2.01 0.00; Ir -2.12 -0.47 -1.62; Ir -2.12 -0.47 1.62; O 1.11 -1.93 -1.61; O 1.11 -1.93 1.61; Ir 0.27 -2.81 0.00; O -2.94 0.38 0.00; Ir 2.47 -0.51 -1.62; Ir 2.47 -0.51 1.62; O 1.07 2.71 -1.62; O 1.07 2.71 1.62"}, "the highest saddle for travel in all three dimensions, in r²SCAN": {"on a hop in which": "the guest moves 1.19 Å", "form": "The guest lies 0.86 Å from the nearest site, which is one of Ir. Site with no atom of its own within 0.7 Å: Ir (0.9 Å from the guest). An atom of Ir (2.0 Å from the guest) lies off the sites, or shares one.", "guest's nearest atoms' distances, Å": {"O": [1.39, 1.39]}, "guest's Bader charge, e": 2.18, "guest's Bader volume, Å³": 1.9, "quanta of the guest's vibrations across the path, meV": [102, 128], "relaxation volume, Å³": 9.5, "strain energy of the fixed cell, eV": 0.06, "atoms around the guest (x y z from it, Å)": "O -0.30 0.30 -1.33; O -0.30 0.30 1.33; Ir 1.41 -1.41 0.00; O 1.96 0.63 0.00; O -0.63 -1.96 0.00; O -0.87 2.60 0.00; O -2.60 0.87 0.00; Ir -1.71 1.71 -1.58; Ir -1.71 1.71 1.58; O 1.58 -1.58 -1.89; O 1.58 -1.58 1.89; Ir 0.61 -0.61 -3.20; Ir 0.61 -0.61 3.20"}, "path": {"about": "These hops can be repeated without end, with any steps between forms that differ by under 0.35 Å, which are taken to have no barrier and aren't listed. Energies here are r²SCAN's with the quicker settings, which can be 0.1 eV or more off, over form A, which is the lowest. A form with no energy wasn't fully relaxed in DFT, and its shape may be a learned potential's.", "forms": {"A": {"energy, eV": 0.0, "form": "The guest lies 1.82 Å from the nearest site, which is one of O.", "guest's nearest atoms' distances, Å": {"O": [1.5, 1.5, 1.5, 1.5]}}, "B": {"energy, eV": null, "form": "The guest lies 1.63 Å from the nearest site, which is one of O.", "guest's nearest atoms' distances, Å": {"O": [1.42, 1.43, 1.44]}}}, "hops": [{"from": "A", "to": "B", "top, eV": null, "note": "No saddle was shown to join these forms. The path is a learned potential's or a straight one, which DFT checked only by single points."}, {"from": "B", "to": "B", "in which": "the guest moves 0.93 Å", "top, eV": 1.57}, {"from": "B", "to": "A", "top, eV": null, "note": "No saddle was shown to join these forms. The path is a learned potential's or a straight one, which DFT checked only by single points."}]}, "run_times": ["a perfect crystal, relaxed in r²SCAN in VASP, 4 runs (1 to 12 atoms): 86 to 685 s each on 32 vCPUs (AMD EPYC, Intel Xeon).", "a perfect crystal, relaxed in PBEsol in VASP, 3 runs (1 to 12 atoms): 42 to 514 s each on 32 vCPUs (AMD EPYC, Intel Xeon).", "a perfect crystal, relaxed in RPBE in VASP, 3 runs (1 to 12 atoms): 52 to 470 s each on 32 vCPUs (AMD EPYC).", "a perfect crystal, relaxed in r²SCAN+rVV10 in VASP, 3 runs (1 to 12 atoms): 92 to 683 s each on 32 vCPUs (AMD EPYC, Intel Xeon).", "a reference gas, relaxed in r²SCAN in VASP, with its vibrations, 3 runs (2 to 8 atoms): 197 to 926 s each on 16 vCPUs (AMD EPYC).", "a reference gas, relaxed in PBEsol in VASP, with its vibrations, 3 runs (2 to 8 atoms): 195 to 347 s each on 16 vCPUs (AMD EPYC).", "a reference gas, relaxed in RPBE in VASP, with its vibrations, 3 runs (2 to 8 atoms): 90 to 338 s each on 16 vCPUs (AMD EPYC).", "a reference gas, relaxed in r²SCAN+rVV10 in VASP, with its vibrations, 3 runs (2 to 8 atoms): 550 to 2,376 s each on 16 vCPUs (AMD EPYC).", "single points in r²SCAN and r²SCAN+rVV10 in VASP, with Bader charges by critic2, and r²SCAN's levels on the fine mesh, 6 runs (144 to 145 atoms): 5,698 to 12,559 s each on 32 vCPUs (AMD EPYC, Intel Xeon).", "a PBEsol single point in VASP, on the coarse mesh, 6 runs (144 to 145 atoms): 1,054 to 2,824 s each on 16 vCPUs (AMD EPYC, Intel Xeon).", "a RPBE single point in VASP, on the coarse mesh, 6 runs (144 to 145 atoms): 1,249 to 1,842 s each on 16 vCPUs (AMD EPYC).", "a search for forms and paths with the learned potential PET-MAD-S 1.6, which only proposes structures (145 atoms): 3,702 s on 8 vCPUs (Intel Xeon).", "a search for forms and paths with the learned potential PET-OMat-S 1.0, which only proposes structures (145 atoms): 1,539 s on 8 vCPUs (AMD EPYC).", "the choice of the next runs, with any further paths from the learned potential PET-MAD-S 1.6, 6 runs: 1 to 85 s each on 4 vCPUs (AMD EPYC, Intel Xeon).", "a r²SCAN single point in VASP, to screen a proposed structure, 31 runs (145 atoms): 808 to 3,804 s each on 16 vCPUs (AMD EPYC, Intel Xeon).", "a r²SCAN relaxation in VASP, with the guest's force constants (145 atoms): 4,459 s on 32 vCPUs (AMD EPYC).", "a r²SCAN search for a saddle in VASP, with the guest's force constants and a descent to its ends, 5 runs (145 atoms): 4,336 to 14,520 s each on 32 vCPUs (AMD EPYC, Intel Xeon).", "PBEsol single points in VASP, with and without spin, 2 runs (145 atoms): 2,735 to 3,511 s each on 16 vCPUs (AMD EPYC, Intel Xeon)."]}